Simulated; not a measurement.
{"formula": "Sr5Au2N2", "space_group": "C2/m", "property": "plasma frequency and Fermi velocity", "method": {"name": "r²SCAN+rVV10", "program": "The DFT code and BoltzTraP2 26.3.1", "known_error": "In our tests on 28 metals, its plasma frequencies missed the measured ones by 13% in the median and were mostly too high, most of all in the magnets Fe and FeSn, at 1.7 and 2.6 times the measured."}, "notes": ["BoltzTraP2 interpolated the bands from 4717 irreducible k-points. The sums over the Fermi surface are at 300 K, without spin–orbit coupling. The plasma frequency is Drude's, unscreened. All electrons are taken to have one mean free path λ, which isn't calculated. Correlations that make electrons heavier are left out."], "structure": {"cell": {"a": 16.07, "b": 4.47, "c": 7.297, "beta": 94.84}, "sites": [["Sr", "2a", 0, 0, 0], ["Sr", "4i", 0.1235, 0, 0.5963], ["Sr", "4i", 0.3197, 0, 0.9323], ["Au", "4i", 0.4759, 0, 0.676], ["N", "4i", 0.1565, 0, 0.9154]], "relaxed_in": "r²SCAN+rVV10", "starting_structure": "a calculated one from the Alexandria database"}, "values": {"plasma_frequency_eV": 1.77, "rms_fermi_velocity_1e5_m_per_s": 3.31, "resistivity_times_mean_free_path_1e-16_ohm_m2": 57.8, "lowest_plasma_frequency_eV": 1.49, "highest_plasma_frequency_eV": 2.17, "resistivity_times_mean_free_path_along_best_axis_1e-16_ohm_m2": 37.2, "resistivity_times_mean_free_path_along_worst_axis_1e-16_ohm_m2": 84.1}, "ground_state": {"method": "r²SCAN+rVV10", "program": "dft", "energy_above_hull_meV_per_atom": 81, "magnetic_order": "none"}, "notes_on_the_results": {"notes": ["The plasma frequency is 2.17 eV at 3° from c, 1.57 at 3° from the normal to the bc plane and 1.49 along b, with a root mean square of 1.77. On their own k-mesh, these sums have 0.32 states per eV and atom at the Fermi level.", "The resistivity times λ is 37.2 × 10⁻¹⁶ Ω m² at 3° from c, 76.1 along b and 84.1 at 3° from the normal to the bc plane, with a harmonic mean of 57.8."]}, "run_times": {"this_property": ["r²SCAN+rVV10 single point with band energies, 11 runs (9 atoms, 200 k-points): from 11 s (bands at 221 k-points) to 37 s (bands at 1,572 k-points) on 16 vCPUs (AMD EPYC), summing to 4.2 min.", "BoltzTraP2, band interpolation and Boltzmann transport, 4 runs (9 atoms, 3 bands): from 3 s (82 irreducible k-points) to 13 s (1,662 irreducible k-points) on 4 vCPUs (AMD EPYC), summing to 24 s.", "BoltzTraP2, band interpolation and Boltzmann transport (9 atoms, 3 bands, 4,717 irreducible k-points): 1.7 min on 32 vCPUs (AMD EPYC).", "Together these used 2.1 vCPU-hours."]}}